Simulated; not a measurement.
{"formula": "Rb2KBiF6", "space_group": "Fm-3m", "property": "orbital make-up of the electronic states", "method": {"name": "r²SCAN, with Löwdin's projections of the states", "program": "our DFT code", "known_error": "In our tests on 61 crystals, our DFT code and VASP agreed within 0.05 eV on a centre and 1 point on a share nine times in ten, but another choice of orbitals often changes a share by 10 to 60% of itself, and typically moves a centre by 0.1 eV, or by 0.3 for an early metal's d and 0.7 for a metal's p."}, "notes": ["Our DFT code projects the states on free atoms' orbitals, made orthogonal by Löwdin's method, and our own script averages over energy, so counts and shares are approximate.", "A shell's centre is the mean energy of the middle 80% of its filled states, over all its element's atoms, and its marks are the means around their 10% and 90% points. Its count includes its share of the bonds, so a formally empty shell has one too.", "What a shell has below the lowest energy that is counted, as in the 2s bands of N, O and F, is left out, so its count can be short.", "Energies are from the valence-band top, and states are counted down to −12 eV, or −17 for Rb 4p, K 3p and Bi 6s. A shell may have gaps between its marks, so its centre is a mean and needn't be a level. Weight in a distant band can pull a mark far out, and the centre too.", "The shares of the highest filled and the lowest empty state are means over any states that are degenerate with them. Those within 0.3 eV can differ, since a flatter band nearby can outweigh that state.", "These states are calculated without spin–orbit coupling, which would split Bi 6p and Rb 4p.", "The remaining notes are on the crystal's structure and ground state.", "A real form can lie above another if it is made at high pressure or temperature. DFT can also misrank two forms, as r²SCAN puts rutile above anatase, and hcp Co above bcc.", "Without spin–orbit coupling, the gap in r²SCAN of a compound of Pb, Bi or Po can be far wider than the real one, as it is in PbTe and Bi₂Te₃.", "With spin–orbit coupling a gap in r²SCAN is usually too narrow, so it needn't be nearer the real one than the gap without."], "caution": "Some of these results are doubtful; see the notes after them.", "values": {"filled_shells": {"Rb 4p": {"electrons_per_atom": 6.0, "centre_eV": -9.67, "lower_mark_eV": -9.7, "upper_mark_eV": -9.6}, "K 3p": {"electrons_per_atom": 6.0, "centre_eV": -10.62, "lower_mark_eV": -10.7, "upper_mark_eV": -10.3}, "Bi 6s": {"electrons_per_atom": 1.8, "centre_eV": -7.03, "lower_mark_eV": -9.1, "upper_mark_eV": -0.1}, "Bi 6p": {"electrons_per_atom": 1.0, "centre_eV": -4.07, "lower_mark_eV": -4.2, "upper_mark_eV": -4.0}, "F 2p": {"electrons_per_atom": 5.7, "centre_eV": -2.77, "lower_mark_eV": -4.0, "upper_mark_eV": -2.1}}, "shares_within_0.3_eV_of_the_valence_band_top_percent": {"F 2p": 71, "Bi 6s": 25, "the rest": 4}, "shares_within_0.3_eV_of_the_conduction_band_bottom_percent": {"Bi 6p": 37, "F 2p": 11, "Bi 6s": 2, "the rest": 50}, "shares_of_the_highest_filled_state_percent": {"F 2p": 71, "Bi 6s": 25, "the rest": 4}, "shares_of_the_lowest_empty_state_percent": {"Bi 6p": 28, "F 2p": 9, "Bi 6s": 4, "the rest": 59}}, "structure": {"cell": {"a": 9.486}, "sites": [["Rb", "8c", 0.25, 0.25, 0.25], ["K", "4a", 0, 0, 0], ["Bi", "4b", 0.5, 0.5, 0.5], ["F", "24e", 0.2633, 0, 0]], "relaxed_in": "r²SCAN", "starting_structure": "a measured one from the Crystallography Open Database"}, "ground_state": {"method": "r²SCAN", "program": "our DFT code", "energy_above_hull_meV_per_atom": 50, "magnetic_order": "none"}, "notes_on_the_results": {"notes": ["The highest energy at which Rb 4p holds most of the states is −9.58 eV, and the next band begins 0.50 eV above that. The highest energy at which K 3p holds most of the states is −10.58 eV, and the next band begins 0.85 eV above that.", "The rest of the states lies in shells that aren't named, such as most elements' outer s, or in no orbital, as between the atoms. At the conduction-band bottom it is so large that the named shells are a poor description. Most metals' empty p shells aren't projected on, so their neighbours' counts and shares take in part of that weight.", "The remaining notes are on the crystal's structure and ground state.", "Another structure of this formula, one from Alexandria in space group P2_1/c, lies 43 meV per atom below the crystal."]}, "run_times": {"this_property": ["Our DFT code, r²SCAN single point with density of states (10 atoms, 5×5×5 k-mesh, 10×10×10 k-mesh for the density of states): 6 s on 16 vCPUs (AMD EPYC)."]}}